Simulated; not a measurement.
{"material": "amorphous SiO₂/largely crystalline HfO₂ with an oxide layer of 50% Tm and 50% Y", "family": "dipole layers between amorphous silica and largely crystalline hafnia", "design": {"dopant": "Y", "codopant": "Tm", "share": 50}, "added_cations_1e14_per_cm2": {"Tm": 3.63, "Y": 3.63}, "method": "Learned potentials made this structure. NEP89 quenched the two films, and PET-MAD relaxed them, and then, with every mass set to 25 u, melted the middle of the stack at 5000 K, held it at 3200 K for 4.5 ps, cooled it to 1400 K in 9 ps and then to 100 K, and relaxed it. r²SCAN in our DFT code at 500 eV (PAW, Γ point, dipole correction) then relaxed it for up to 12 steps, towards 0.12 eV/Å. Atoms tagged 0 stayed where the potentials put them, and those tagged 2 moved as one body. The undoped stacks' and crystalline oxides' values were calculated beforehand in our DFT code, with the same PAW files. A threshold shift is the vacuum step of a blank, which is the same stack with a layer of HfO₂, less this stack's. The learned potential is poor for open 4f shells, so it melted Lu in place of Tm, and only the DFT relaxation tells the two apart. There Tm is trivalent, with its 4f electrons held in the core, so their levels are left out of the gap.", "check_against_measurements": "This method missed its check: for six elements, differences between mean shifts were 0.32 V off, where 0.25 was allowed and predicting no change gives 0.44. That supports a large change's direction, and not its size. The other quantities are unchecked. No measured shift was compared for Tm. Measured with Y alone, in other stacks: −0.14 V for 0.1 nm of its oxide, and −0.22 V for 0.7 nm (Zheng et al., IEEE Transactions on Electron Devices, 2022).", "limits": "There is no silicon channel, gate metal or fixed charge, and the layer was put at the interface by hand. The potentials have no explicit long-range electrostatics. PET-MAD's energies favour large dipoles more than r²SCAN's do, so it probably exaggerates differences between layers. The slab's free faces can set its gap. The melt's height is fixed by an assumed volume for each oxide, which the added thickness mostly repeats.", "note": "This is one small glass. Its step scatters from glass to glass by 0.6 to 1.2 V, depending on the layer, so only the mean of many is a prediction. A state's shares are as our DFT code divides it among the atoms, and another division would give other shares.", "caution": "Some of these results are doubtful; see the notes after them.", "zero_of_the_shifts": "The blank only adds HfO₂ to HfO₂, which should shift nothing, yet its vacuum step lies 0.26 ± 0.05 V from that of the stack with no layer, for an unknown cause. So the zero of these shifts is unsure by about that much, and those from the blank were mostly more negative than the measured ones.", "threshold_shift_of_all_cells_V": {"mean": -0.305, "standard_error": 0.077, "cells": 127, "mean_from_the_stack_with_no_layer": -0.043}, "r2SCAN": {"vacuum_step_hafnia_less_silica_eV": -0.842, "slab_gap_eV": 4.011, "highest_filled_state_shares": {"O": 0.94, "Si": 0.01, "Hf": 0.02, "Tm": 0.01, "Y": 0.02}, "lowest_empty_state_shares": {"O": 0.53, "Si": 0.0, "Hf": 0.45, "Tm": 0.01, "Y": 0.01}, "threshold_shift_V": -0.781, "largest_force_left_eV_per_angstrom": 0.12, "dopants": {"Tm": {"effective_coordination_number": 5.61, "oxygen_bond_angstrom": 2.228, "share_of_its_oxygens_on_Si": 0.48, "share_of_its_oxygens_on_Hf": 0.52}, "Y": {"effective_coordination_number": 5.14, "oxygen_bond_angstrom": 2.234, "share_of_its_oxygens_on_Si": 0.33, "share_of_its_oxygens_on_Hf": 0.61}}, "Si_O_Si_bridges": 43, "oxygens_on_one_Si": 10, "O_O_bonds": 0}, "structure_from_the_learned_potentials": {"cell_angstrom": [10.5, 10.5, 29.0], "elements": "O Si O Si O O O Si Si Si Si O O O O O O O Si O O O O O O O O Si Si O O O Si Si Si Si O O O O O Si O Si Si O O Si O O O Si Si Si O O Si O O O O O O O O O O Si Si O O Si O O O O Hf O Hf O Hf O O O O O O O Hf O O O O Hf O Hf Hf Hf Hf Hf O O O O O O O O Hf Hf O O O O O O O O Hf Hf O O Hf O Hf O O Hf O Hf O Hf O O Hf O Hf O Hf Hf O Hf O O O Tm Y O O Tm O O O O O Y O O Y Y O Tm O Tm", "tags": "11100011011101111000110011011101001011001111000111100000000100000100000112211211111112122112122122112222121111211122211212222222211211212212112211111111111111111111", "positions_angstrom": [[8.828, 6.591, 11.638], [2.896, 5.593, 14.419], [6.365, 2.442, 9.656], [8.991, 2.382, 6.332], [5.299, 9.043, 7.232], [9.316, 6.219, 5.246], [2.399, 1.814, 12.945], [9.183, 2.062, 11.392], [4.609, 7.704, 7.814], [2.146, 5.369, 11.359], [5.224, 2.293, 10.759], [1.957, 0.339, 10.622], [9.418, 9.768, 7.594], [10.492, 1.312, 11.992], [7.269, 5.214, 9.942], [2.931, 6.744, 11.026], [4.343, 5.337, 9.36], [3.86, 3.095, 8.12], [1.38, 1.75, 6.691], [6.755, 5.609, 5.239], [2.804, 4.88, 12.794], [4.683, 7.876, 9.415], [10.026, 8.776, 5.245], [5.055, 3.831, 5.98], [5.274, 3.831, 11.405], [9.468, 3.713, 11.387], [8.08, 2.36, 7.686], [4.401, 6.622, 10.367], [9.742, 5.294, 11.091], [10.086, 8.477, 12.789], [10.437, 7.407, 7.444], [5.32, 1.337, 12.023], [5.292, 5.45, 5.912], [2.692, 6.386, 6.263], [2.776, 1.058, 9.434], [8.342, 5.941, 8.872], [5.547, 6.388, 11.483], [9.786, 5.526, 9.497], [0.071, 2.704, 6.605], [8.96, 0.892, 5.628], [2.15, 4.397, 10.013], [1.497, 0.69, 12.164], [0.642, 5.656, 11.789], [9.203, 8.346, 11.459], [9.948, 10.167, 6.096], [8.339, 5.241, 7.431], [8.464, 3.611, 5.413], [7.518, 1.559, 8.944], [8.79, 1.425, 9.937], [1.752, 9.953, 13.182], [7.21, 4.722, 12.772], [4.161, 2.634, 6.598], [5.199, 0.071, 7.746], [8.218, 5.172, 5.812], [0.951, 0.298, 6.093], [2.693, 2.35, 5.926], [10.4, 7.28, 5.813], [2.547, 5.174, 7.356], [3.906, 0.121, 8.725], [10.054, 8.572, 10.014], [8.208, 7.57, 8.713], [5.4, 6.366, 7.279], [3.919, 6.022, 5.229], [6.625, 0.3, 8.454], [1.715, 1.569, 8.255], [3.667, 2.153, 10.292], [4.995, 1.237, 6.62], [9.597, 8.398, 8.444], [3.162, 4.442, 8.684], [3.12, 7.67, 7.157], [1.366, 6.71, 5.412], [6.456, 5.026, 11.376], [4.935, 6.182, 20.069], [1.743, 9.66, 23.767], [1.744, 6.162, 23.771], [0.362, 2.6, 20.074], [4.549, 4.255, 19.611], [1.741, 2.66, 23.767], [4.583, 2.802, 16.457], [8.672, 5.389, 18.032], [4.205, 1.057, 19.471], [10.436, 9.645, 20.059], [2.468, 0.432, 18.75], [6.522, 6.324, 15.649], [5.02, 1.297, 17.722], [4.148, 4.412, 21.757], [7.685, 0.107, 19.361], [9.398, 4.418, 21.756], [2.894, 7.911, 23.342], [5.083, 9.684, 19.993], [7.798, 7.72, 19.281], [9.401, 7.91, 21.758], [3.725, 4.333, 15.035], [2.89, 0.911, 23.34], [6.669, 0.913, 21.954], [9.717, 7.818, 19.578], [0.308, 9.66, 22.237], [5.559, 6.162, 22.242], [4.009, 7.93, 19.566], [9.343, 1.05, 19.603], [9.394, 0.917, 21.755], [1.423, 4.412, 21.953], [9.434, 9.664, 23.705], [9.432, 2.665, 23.707], [8.737, 4.701, 15.356], [9.436, 6.162, 23.713], [7.307, 9.265, 16.737], [2.257, 8.151, 18.9], [1.291, 9.469, 17.592], [9.706, 4.258, 19.446], [6.673, 4.414, 21.951], [2.627, 9.162, 16.119], [8.416, 2.807, 19.231], [2.592, 2.073, 16.43], [4.144, 0.912, 21.757], [6.995, 6.162, 23.77], [4.185, 9.663, 23.715], [10.466, 7.841, 17.721], [6.719, 9.138, 18.566], [8.14, 0.913, 23.339], [8.064, 0.632, 14.592], [4.185, 6.16, 23.71], [8.144, 7.911, 23.341], [1.428, 7.912, 21.951], [2.89, 4.41, 23.341], [6.992, 2.664, 23.768], [6.675, 7.911, 21.953], [5.555, 2.663, 22.241], [6.994, 9.661, 23.768], [8.684, 9.409, 15.375], [5.268, 4.447, 17.758], [5.556, 9.661, 22.242], [0.042, 0.83, 17.931], [9.567, 7.398, 15.193], [0.305, 2.662, 22.238], [1.409, 5.931, 14.989], [8.142, 4.413, 23.341], [1.419, 0.911, 21.95], [1.468, 2.279, 18.064], [0.307, 6.163, 22.241], [5.475, 2.635, 20.166], [7.118, 4.918, 16.823], [4.15, 7.918, 21.76], [4.182, 2.662, 23.709], [4.745, 1.9, 14.718], [6.702, 10.327, 12.989], [7.922, 2.847, 14.299], [6.586, 3.218, 15.929], [7.921, 1.872, 12.345], [10.31, 5.839, 16.52], [5.029, 8.099, 17.871], [4.903, 9.771, 14.175], [3.102, 3.009, 19.112], [7.848, 9.181, 11.527], [0.036, 6.089, 20.137], [5.177, 8.136, 15.507], [0.509, 4.074, 17.838], [3.645, 6.995, 14.364], [3.132, 0.334, 14.744], [8.031, 6.511, 13.949], [0.164, 9.712, 15.741], [4.019, 3.049, 13.178], [7.278, 8.51, 14.167], [1.022, 8.241, 14.359]]}, "structure_after_r2SCAN": {"cell_angstrom": [10.5, 10.5, 29.0], "elements": "O Si O Si O O O Si Si Si Si O O O O O O O Si O O O O O O O O Si Si O O O Si Si Si Si O O O O O Si O Si Si O O Si O O O Si Si Si O O Si O O O O O O O O O O Si Si O O Si O O O O Hf O Hf O Hf O O O O O O O Hf O O O O Hf O Hf Hf Hf Hf Hf O O O O O O O O Hf Hf O O O O O O O O Hf Hf O O Hf O Hf O O Hf O Hf O Hf O O Hf O Hf O Hf Hf O Hf O O O Tm Y O O Tm O O O O O Y O O Y Y O Tm O Tm", "tags": "11100011011101111000110011011101001011001111000111100000000100000100000112211211111112122112122122112222121111211122211212222222211211212212112211111111111111111111", "positions_angstrom": [[8.861, 6.604, 11.623], [2.994, 5.465, 14.335], [6.362, 2.461, 9.58], [8.991, 2.382, 6.332], [5.299, 9.043, 7.232], [9.316, 6.219, 5.246], [2.391, 1.708, 12.912], [9.198, 2.063, 11.34], [4.609, 7.704, 7.814], [2.154, 5.338, 11.339], [5.214, 2.278, 10.663], [1.923, 0.306, 10.566], [9.418, 9.768, 7.594], [10.481, 1.292, 11.976], [7.266, 5.196, 9.897], [2.935, 6.721, 11.028], [4.341, 5.337, 9.346], [3.86, 3.095, 8.12], [1.38, 1.75, 6.691], [6.755, 5.609, 5.239], [2.819, 4.771, 12.726], [4.68, 7.87, 9.417], [10.026, 8.776, 5.245], [5.055, 3.831, 5.98], [5.254, 3.8, 11.327], [9.533, 3.708, 11.343], [8.08, 2.36, 7.686], [4.404, 6.611, 10.365], [9.767, 5.305, 11.072], [9.934, 8.655, 12.808], [10.437, 7.407, 7.444], [5.317, 1.27, 11.879], [5.292, 5.45, 5.912], [2.692, 6.386, 6.263], [2.764, 1.048, 9.422], [8.342, 5.941, 8.872], [5.562, 6.343, 11.455], [9.796, 5.537, 9.48], [0.071, 2.704, 6.605], [8.96, 0.892, 5.628], [2.132, 4.389, 9.986], [1.473, 0.621, 12.113], [0.664, 5.679, 11.783], [9.158, 8.372, 11.426], [9.948, 10.167, 6.096], [8.339, 5.241, 7.431], [8.464, 3.611, 5.413], [7.529, 1.549, 8.931], [8.823, 1.418, 9.888], [1.764, 9.831, 13.047], [7.238, 4.614, 12.66], [4.161, 2.634, 6.598], [5.199, 0.071, 7.746], [8.218, 5.172, 5.812], [0.951, 0.298, 6.093], [2.693, 2.35, 5.926], [10.4, 7.28, 5.813], [2.547, 5.174, 7.356], [3.906, 0.121, 8.725], [10.078, 8.555, 10.009], [8.208, 7.57, 8.713], [5.4, 6.366, 7.279], [3.919, 6.022, 5.229], [6.625, 0.3, 8.454], [1.715, 1.569, 8.255], [3.631, 2.162, 10.27], [4.995, 1.237, 6.62], [9.597, 8.398, 8.444], [3.162, 4.442, 8.684], [3.12, 7.67, 7.157], [1.366, 6.71, 5.412], [6.448, 4.968, 11.312], [4.978, 6.056, 19.81], [1.738, 9.532, 23.511], [1.739, 6.034, 23.515], [0.386, 2.467, 19.832], [4.545, 4.132, 19.392], [1.736, 2.532, 23.511], [4.669, 2.626, 16.315], [8.739, 5.382, 17.919], [4.199, 0.919, 19.257], [10.406, 9.51, 19.754], [2.445, 0.335, 18.539], [6.587, 6.116, 15.587], [5.056, 1.024, 17.504], [4.143, 4.284, 21.501], [7.646, 0.147, 19.033], [9.393, 4.29, 21.5], [2.889, 7.783, 23.086], [5.106, 9.578, 19.755], [7.714, 7.77, 19.032], [9.396, 7.782, 21.502], [3.813, 4.197, 14.94], [2.885, 0.783, 23.084], [6.664, 0.785, 21.698], [9.632, 7.686, 19.328], [0.303, 9.532, 21.982], [5.554, 6.034, 21.986], [4.086, 7.815, 19.293], [9.344, 0.957, 19.326], [9.39, 0.789, 21.499], [1.418, 4.284, 21.697], [9.429, 9.536, 23.45], [9.427, 2.537, 23.451], [8.805, 4.521, 15.292], [9.431, 6.034, 23.457], [7.426, 9.071, 16.417], [2.331, 8.041, 18.665], [1.268, 9.344, 17.424], [9.774, 4.158, 19.237], [6.668, 4.286, 21.695], [2.563, 9.013, 15.912], [8.461, 2.753, 18.907], [2.645, 1.919, 16.208], [4.139, 0.784, 21.501], [6.99, 6.034, 23.514], [4.18, 9.535, 23.459], [10.494, 7.701, 17.519], [6.707, 9.179, 18.206], [8.135, 0.785, 23.083], [8.052, 0.461, 14.373], [4.18, 6.032, 23.454], [8.139, 7.783, 23.085], [1.423, 7.784, 21.695], [2.886, 4.282, 23.085], [6.987, 2.536, 23.512], [6.67, 7.783, 21.697], [5.55, 2.535, 21.985], [6.989, 9.533, 23.512], [8.762, 9.217, 14.99], [5.339, 4.265, 17.58], [5.551, 9.533, 21.986], [0.035, 0.748, 17.661], [9.665, 7.2, 14.942], [0.3, 2.534, 21.982], [1.528, 5.815, 14.921], [8.137, 4.285, 23.085], [1.414, 0.783, 21.694], [1.493, 2.154, 17.812], [0.302, 6.035, 21.985], [5.467, 2.502, 19.915], [7.216, 4.721, 16.745], [4.145, 7.79, 21.504], [4.177, 2.534, 23.454], [4.838, 1.751, 14.569], [6.64, 10.238, 12.818], [8.033, 2.64, 14.26], [6.679, 3.007, 15.842], [7.901, 1.875, 12.237], [10.377, 5.732, 16.373], [5.048, 8.073, 17.576], [4.909, 9.635, 13.998], [3.143, 2.881, 18.815], [7.796, 9.18, 11.324], [0.052, 5.995, 19.908], [5.32, 7.984, 15.288], [0.56, 3.965, 17.619], [3.763, 6.843, 14.209], [3.179, 0.197, 14.62], [8.02, 6.286, 13.888], [0.151, 9.575, 15.558], [4.042, 2.93, 13.077], [7.233, 8.283, 13.901], [1.103, 8.123, 14.245]]}, "notes_on_the_results": {"known_limit": "Where our DFT code holds a lanthanide's 4f shell in the core, it uses pslibrary's PAW files with an added f projector. That projector was set by agreement with VASP, so a repeat in VASP isn't wholly independent. "}, "run_times": ["melt and quench of 2 cells with the learned potential PET-MAD, 64 runs (164 atoms): 2,358 to 5,002 s each on 4 vCPUs (AMD EPYC, Intel Xeon).", "r²SCAN relaxation in our DFT code, 128 runs (164 atoms): 153 to 1,364 s each on 16 vCPUs (AMD EPYC, Intel Xeon).", "HSE06 single point in our DFT code, 4 runs (164 atoms): 832 to 1,126 s each on 16 vCPUs (AMD EPYC, Intel Xeon)."]}